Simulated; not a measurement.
{"formula": "BeCdSi2As4", "space_group": "I-4", "property": "Seebeck coefficient against doping and temperature", "of": {"carriers": "holes"}, "method": {"name": "Boltzmann equation at a constant relaxation time, on HSE06's bands with spin–orbit coupling, as our own script fitted them to its levels and r²SCAN's", "program": "The DFT code and BoltzTraP2 26.3.1", "known_error": "In our only tests with gaps over 1 eV in r²SCAN, on three oxides and TiCoSb, whose gaps reach 2.2 eV, it fell short of all 14 measured coefficients, typically by a third."}, "notes": ["BoltzTraP2 interpolated the bands from 437 k-points that symmetry leaves distinct, and misses further points near the edges by about 1 meV.", "Each mass is that of one parabolic band with as many holes and the same conductivity or Seebeck coefficient.", "The values without an axis are for grains of all orientations side by side.", "While one sign of carrier conducts, the coefficient depends on how the relaxation time changes with energy, and not on its length. The second set of values has scattering in proportion to the density of states, which in doped crystals missed measurements by more, nearly always falling short, and sometimes had the wrong sign.", "Doping only moves the Fermi level in the static crystal's bands, which is crude at 10²¹ per cm³. Phonon drag and polarons are left out, and whether the crystal can be so doped or so heated isn't calculated.", "The remaining notes are on the crystal's structure and ground state.", "The gap in r²SCAN is typically 20 to 30% too narrow, by our tests."], "caution": "Some of these results are doubtful; see the notes after them.", "values": {"net_doping_per_cm3": [1e+18, 1e+19, 1e+20, 1e+21], "seebeck_coefficient_microvolt_per_K": {"300 K": [401, 231, 117, 50], "600 K": [570, 377, 210, 98], "900 K": [662, 466, 281, 136]}, "seebeck_coefficient_with_scattering_by_density_of_states_microvolt_per_K": {"300 K": [271, 107, 45, 7], "600 K": [421, 232, 96, 25], "900 K": [515, 320, 151, 46]}, "seebeck_coefficient_by_axis_microvolt_per_K": {"a": {"300 K": [395, 227, 118, 51], "600 K": [568, 376, 210, 98], "900 K": [662, 465, 280, 135]}, "c": {"300 K": [414, 240, 116, 50], "600 K": [573, 379, 210, 100], "900 K": [664, 468, 282, 139]}}, "conductivity_over_relaxation_time_1e18_per_ohm_m_s": {"300 K": [0.065, 0.59, 5.1, 43], "600 K": [0.053, 0.52, 4.9, 42], "900 K": [0.047, 0.47, 4.5, 39]}, "conductivity_over_relaxation_time_by_axis_1e18_per_ohm_m_s": {"a": {"300 K": [0.069, 0.62, 5.3, 45], "600 K": [0.055, 0.54, 5.1, 43], "900 K": [0.048, 0.48, 4.7, 41]}, "c": {"300 K": [0.056, 0.54, 4.8, 40], "600 K": [0.049, 0.48, 4.6, 39], "900 K": [0.044, 0.44, 4.2, 37]}}, "undoped_seebeck_coefficient_microvolt_per_K": {"900 K": -173}, "undoped_seebeck_coefficient_with_scattering_by_density_of_states_microvolt_per_K": {"900 K": 271}, "undoped_seebeck_coefficient_by_axis_microvolt_per_K": {"a": {"900 K": -170}, "c": {"900 K": -181}}, "undoped_conductivity_over_relaxation_time_1e18_per_ohm_m_s": {"900 K": 0.00026}, "undoped_conductivity_over_relaxation_time_by_axis_1e18_per_ohm_m_s": {"a": {"900 K": 0.00026}, "c": {"900 K": 0.00024}}, "undoped_carriers_of_each_sign_per_cm3": {"900 K": 2400000000000000.0}, "fermi_level_below_the_valence_band_top_eV": {"300 K": [-0.04, 0.03, 0.13, 0.34], "600 K": [-0.17, -0.05, 0.09, 0.32], "900 K": [-0.34, -0.16, 0.03, 0.29]}, "conductivity_mass_in_electron_masses": {"300 K": [0.44, 0.47, 0.55, 0.65], "600 K": [0.54, 0.54, 0.58, 0.68], "900 K": [0.6, 0.6, 0.62, 0.72]}, "seebeck_mass_in_electron_masses": {"300 K": [0.49, 0.58, 0.94, 1.7], "600 K": [0.9, 0.93, 1.1, 1.8], "900 K": [1.2, 1.2, 1.4, 1.8]}, "highest_power_factor_over_relaxation_time_1e10_W_per_m_K2_s": {"300 K": 11, "600 K": 40, "900 K": 73}, "doping_at_that_power_factor_per_cm3": {"300 K": 1e+21, "600 K": 1e+21, "900 K": 1e+21}, "seebeck_coefficient_at_that_power_factor_microvolt_per_K": {"300 K": 50, "600 K": 98, "900 K": 136}, "with_a_coefficient_of_at_least_100_microvolt_per_K": {"highest_power_factor_over_relaxation_time_1e10_W_per_m_K2_s": {"300 K": 7.8, "600 K": 40}, "doping_at_that_power_factor_per_cm3": {"300 K": 2e+20, "600 K": 9e+20}, "seebeck_coefficient_at_that_power_factor_microvolt_per_K": {"300 K": 101, "600 K": 101}}, "gap_of_these_bands_eV": 1.7}, "structure": {"cell": {"a": 5.594, "c": 10.926}, "sites": [["Be", "2a", 0, 0, 0], ["Cd", "2c", 0, 0.5, 0.25], ["Si", "2b", 0, 0, 0.5], ["Si", "2d", 0, 0.5, 0.75], ["As", "8g", 0.2263, 0.262, 0.8851]], "relaxed_in": "r²SCAN", "starting_structure": "a calculated one from the Open Quantum Materials Database"}, "ground_state": {"method": "r²SCAN", "program": "dft", "energy_above_hull_meV_per_atom": 44, "magnetic_order": "none"}, "notes_on_the_results": {"notes": ["The bands are r²SCAN's, corrected by a fit to HSE06's own levels at 43 k-points. Near the edges the fit misses a point that is left out of it by about 4 meV, on average.", "The bands have a gap of 1.70 eV, against a gap of 1.34 eV in r²SCAN with spin–orbit coupling.", "Within 0.3 eV of their top, the valence bands have maxima at Γ (one valley) and at Γ (one valley, 0.10 eV lower).", "The undoped values hang on the gap, and the coefficient above all on the assumption that electrons and holes have the same relaxation time. At 900 K the two sets disagree even in its sign, so the bands alone don't settle it. At 900 K they hold only for a perfect crystal, since a real one's defects can outnumber so few carriers. At 900 K the coefficient can be tens of μV/K off, since the sums count no state over 18 kT from the Fermi level. At 300 and 600 K the gap is too wide for the sums to give them.", "The highest power factor is sought among the dopings of 10¹⁷ to 10²¹ per cm³ that give the coefficient the carriers' own sign, and leave the Fermi level within 0.5 eV of the gap. At 300, 600 and 900 K it is still rising at one of those limits. At 300 and 600 K its coefficient is under 100 μV/K in size, so the carriers' own conduction of heat would leave a poor thermoelectric."]}, "run_times": {"this_property": ["r²SCAN+SOC single point with band energies, 5 runs (8 atoms, 4×4×4 k-mesh): from 13 s (bands at 39 k-points) to 27 s (bands at 130 k-points) on 16 vCPUs (AMD EPYC), summing to 1.8 min.", "r²SCAN+SOC single point with band energies, 2 runs (8 atoms, 4×4×4 k-mesh): 16 s (bands at 6 k-points) and 16 s (bands at 10 k-points) on 4 vCPUs (AMD EPYC).", "Gaussian-process model of a hybrid's correction to the bands, 3 runs: 2 to 3 s each on 4 vCPUs (AMD EPYC), summing to 8 s.", "HSE06+SOC single point with band energies, 2 runs (8 atoms, 3×3×3 k-mesh, light settings): 93 s (bands at 16 k-points) and 1.9 min (bands at 21 k-points) on 16 vCPUs (AMD EPYC).", "BoltzTraP2, band interpolation and Boltzmann transport (8 atoms, 16 bands, 437 irreducible k-points): 8 s on 4 vCPUs (AMD EPYC).", "BoltzTraP2, band interpolation and search for valleys (8 atoms, 16 bands, 437 irreducible k-points): 5 s on 4 vCPUs (AMD EPYC).", "Together these used 89 vCPU-minutes."]}}